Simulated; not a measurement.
{"formula": "Ti2SiSb3", "space_group": "P-4m2", "property": "electric field gradients and quadrupole couplings", "method": {"name": "r²SCAN", "program": "dft", "known_error": "In our tests on 74 crystals, 83 quadrupole couplings of various elements lay typically 10% from the measured ones, and within 25% four times in five, though small ones can be far off."}, "notes": ["The gradients are for atoms at rest. Vzz is the tensor's principal value of largest size. A coupling is the size of eQVzz/h, for the isotope's tabulated quadrupole moment Q (Stone, IAEA, INDC(NDS)-0833, 2021). A site's number counts its element's sites in the structure's order.", "Spin–orbit coupling is left out, which can move the gradients at and beside Sb. In our tests it moved some heavy elements' by next to nothing, and Bi's in Bi₂Se₃ by over half."], "caution": "Some of these results are doubtful; see the notes after them.", "values": {"sites": {"Ti": {"Vzz_1e21_V_per_m2": -2.03, "asymmetry": 0.35, "isotope": "49Ti", "quadrupole_coupling_size_MHz": 12.2, "highest_NQR_line_MHz": 2.57}, "Si": {"Vzz_1e21_V_per_m2": -5.17, "asymmetry": 0.0}, "Sb1": {"Vzz_1e21_V_per_m2": -23.8, "asymmetry": 0.0, "Vzz_axis": "along c", "isotope": "121Sb", "quadrupole_coupling_size_MHz": 313, "highest_NQR_line_MHz": 93.8}, "Sb2": {"Vzz_1e21_V_per_m2": 4.27, "asymmetry": 0.06, "Vzz_axis": "along c (towards a neighbouring Ti)", "isotope": "121Sb", "quadrupole_coupling_size_MHz": 56.1, "highest_NQR_line_MHz": 16.8}}}, "structure": {"cell": {"a": 3.799, "c": 8.248}, "sites": [["Ti", "2g", 0, 0.5, 0.2509], ["Si", "1a", 0, 0, 0], ["Sb", "1b", 0.5, 0.5, 0], ["Sb", "2g", 0, 0.5, 0.6143]], "relaxed_in": "r²SCAN", "starting_structure": "a guess, made by putting other elements into a structure that a learned potential had relaxed, and scaling its cell"}, "ground_state": {"method": "r²SCAN", "program": "dft", "energy_above_hull_meV_per_atom": 84, "magnetic_order": "none"}, "notes_on_the_results": {"notes": ["By Löwdin's projections, Sb1's p orbital along the axis of Vzz holds 1.33 electrons, and the two across it 1.03 each on average; Sb2's p orbital along the axis of Vzz holds 1.15 electrons, and the two across it 1.18 each on average. These counts move charge from anions to cations, so they compare only between sites with like neighbours, and to about 0.03 electron. In our tests such counts followed large changes of a gradient, but not always those of about 10%.", "At Ti and Si, a coarser mesh of k-points may change the gradient by up to a quarter, or by 0.04 × 10²¹ V/m² where it is small."]}, "run_times": {"this_property": ["r²SCAN single point with electric field gradients (6 atoms, 3,150 k-points): 13 s on 16 vCPUs (AMD EPYC).", "r²SCAN single point with electric field gradients (6 atoms, 1,568 k-points): 25 s on 4 vCPUs (AMD EPYC).", "r²SCAN single point (6 atoms, 726 k-points): 17 s on 4 vCPUs (AMD EPYC).", "Together these used 6.3 vCPU-minutes."]}}